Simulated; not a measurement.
{"title": "SiH₄(g) → SiH₃* + H*, at the two atoms of one dimer (bare Ge and bare Ge) on Si₀.₅Ge₀.₅(001)-2×1, strained to the lattice of Si (−2.0%)", "sort": "dissociative adsorption", "process": "epitaxy on Si₀.₅Ge₀.₅ from the vapour, or its doping, pretreatment or contamination", "equation": "SiH₄(g) → SiH₃* + H*", "surface": "Si₀.₅Ge₀.₅(001)-2×1, strained to the lattice of Si (−2.0%): rows of dimers, eight to a cell. It is clean. The site is the two atoms of one dimer (Ge and Ge), which are bare. In the equation, * marks a group on the surface.", "molecules": ["silane"], "series": [{"series": "dissociative adsorption, as the crystal changes (reaction: SiH₄(g) → SiH₃* + H*; face: (001)-2×1; cover of the other sites: none; strain: that of growth on Si; at the two atoms of one dimer (bare Ge and bare Ge))", "what_changes": "the crystal", "here": "Si₀.₅Ge₀.₅"}, {"series": "dissociative adsorption, as the site's atoms change (reaction: SiH₄(g) → SiH₃* + H*; crystal: Si₀.₅Ge₀.₅; face: (001)-2×1; cover of the other sites: none; site: the two atoms of one dimer; strain: that of growth on Si)", "what_changes": "the site's atoms", "here": "at the two atoms of one dimer (bare Ge and bare Ge)"}, {"series": "dissociative adsorption, as the reaction changes (crystal: Si₀.₅Ge₀.₅; face: (001)-2×1; cover of the other sites: none; strain: that of growth on Si; at the two atoms of one dimer (bare Ge and bare Ge))", "what_changes": "the reaction", "here": "SiH₄(g) → SiH₃* + H*"}], "method": {"slab": "The slab has 7 atomic layers, and was built, before its strain, at the weighted mean of the r²SCAN+rVV10 lattice constants of Si and Ge. Its atoms are in one fixed random arrangement, apart from the site's, and other arrangements would give other values. Its lowest two layers are held, as is the underside's ending of H. The top's reconstruction and cover were chosen, and weren't tested against others. For this record DFT relaxed all but the 64 held atoms of the slab's 144 (Ge₅₇Si₅₅H₃₂), in a periodic cell of 15.37 by 15.37 Å at 90° (2.36 nm²) that is 25 Å high.", "dft": "Plane-wave PAW DFT in our DFT code, with a cutoff of 510 eV (around which the plane waves fade out), the single k-point (0.25, 0.25), Gaussian smearing of 0.02 eV and a dipole correction. Each gas is one molecule in a box, at the same cutoff. Structures were converged on r²SCAN+rVV10's own forces, to 0.03 eV/Å unless a doubt says otherwise, by our optimiser, in which a learned potential only chooses the next point. Each energy is then a single point with a search for lower electronic states, magnetic ones included. The values in HSE06-D3(BJ), rev-vdW-DF2 and RPBE are such single points on r²SCAN+rVV10's structures, and not those methods' own minima or saddles. RPBE has no dispersion term, so can put a state that dispersion binds, as it does a large adsorbed molecule, far too high.", "search": "Paths were searched with the potential PET-MAD (PET-MAD-S 1.6, learned from r²SCAN without spin), with D3(BJ) added. From 2 choices of reacting atoms it relaxed 203 poses with the bonds half made, tried to climb from 18 of them to saddles, and drove the bonds from 20 other starts, and found 15 paths, repeats included. Some of those tries were on this slab with its other bare atoms of group IV capped by H, since the potential can let them catch the fragments. A saddle from there was only a first guess on the bare slab. 3 of the lowest paths were then tried in DFT. The record gives one that runs downhill from the gas if there is one, and otherwise the lowest, preferring those without side reactions. Each saddle has a negative curvature in DFT, and was followed down on both sides. A lower path, or another reaction altogether, may exist. Any barrier between the gas and the path's start wasn't searched for in DFT.", "zero_point_terms": "They are harmonic, from the vibrations of 11 atoms at and around the reacting bonds, with all the others held. Each is for r²SCAN+rVV10's own states, and needn't suit a method whose value is between others.", "warnings": "The optimiser's points go through the program's interface for dynamics, which can warn of a trajectory's energy whenever the search jumps to an unrelated structure. A real change of electronic state at a given structure shows against its single point, and is then listed as a doubt."}, "known_errors": ["This sort of step missed our check against measurements. Against 3 measured activation energies of hydrides' and HCl's sticking on Si(001) and Ge(001), with zero-point terms added and the lowest of our mechanisms for each, r²SCAN+rVV10 was off by 0.33 eV on average (98% of their mean size), and too low in each. On the same structures the error was 0.26 eV (77%) in HSE06-D3(BJ), 0.21 eV (62%) in rev-vdW-DF2, 0.19 eV (57%) in RPBE. An apparent activation energy of sticking is only a rough measure of the saddle's energy from the gas.", "In 94 random steps of this kind, a second search with two to four times the tries found a path more than 0.1 eV lower, or one with no barrier, in 6, where barriers averaged 1.0 eV. Six slower ones hadn't ended, and neither search can find a mechanism that wasn't among its routes.", "On our structures, mostly of non-metals, VASP's single points repeated 133 of r²SCAN+rVV10's barriers to 0.008 eV on average (1% of their mean size), and 159 reaction energies to 0.012 eV (1%). A finer k-mesh moved such values by under 0.01 eV on average (under 1%), and by 0.17 eV at most.", "Energies are electronic ones, extrapolated to no smearing, with no zero-point, thermal or entropy terms and no spin–orbit coupling. They hold for this slab and coverage, and the slab's size wasn't varied for this case."], "reacting_bonds": {"site_and_mechanism": "SiH₃ goes to a surface Ge atom and H to the other", "bonds_to_form": ["Si145–Ge11", "H146–Ge12"], "bonds_to_break": ["Si145–H146"]}, "outcome": "One saddle was found on the path.", "values": [{"quantity": "barrier", "definition": "The energy of the saddle less that of the path's start.", "eV": {"r²SCAN+rVV10": 0.59, "HSE06-D3(BJ)": 0.67, "rev-vdW-DF2": 0.72, "RPBE": 0.75}, "agreement": "The slab's 3 methods with dispersion span 0.13 eV, or 22% of r²SCAN+rVV10's value.", "zero_point_term_to_add_eV": {"r²SCAN+rVV10": -0.03}}, {"quantity": "saddle's energy from the gas", "definition": "The energy of the saddle less that of the reactants apart. It's negative where the saddle lies below the gas's level.", "eV": {"r²SCAN+rVV10": 0.25, "HSE06-D3(BJ)": 0.25, "rev-vdW-DF2": 0.45, "RPBE": 0.83}, "agreement": "The slab's 3 methods with dispersion agree on the sign, and span 0.20 eV, or 80% of r²SCAN+rVV10's value. RPBE, without dispersion, has the same sign as r²SCAN+rVV10.", "zero_point_term_to_add_eV": {"r²SCAN+rVV10": 0.0}}, {"quantity": "reverse barrier", "definition": "The energy of the saddle less that of the path's end.", "eV": {"r²SCAN+rVV10": 1.78, "HSE06-D3(BJ)": 1.84, "rev-vdW-DF2": 1.62, "RPBE": 1.64}, "agreement": "The slab's 3 methods with dispersion span 0.22 eV, or 12% of r²SCAN+rVV10's value.", "zero_point_term_to_add_eV": {"r²SCAN+rVV10": -0.04}}, {"quantity": "largest rise", "definition": "Each method's own largest rise from one state to a later one, between the reactants and the products, among the states that it calculated. In r²SCAN+rVV10 it's from the path's start to the saddle.", "eV": {"r²SCAN+rVV10": 0.59, "HSE06-D3(BJ)": 0.67, "rev-vdW-DF2": 0.72, "RPBE": 0.83}, "agreement": "The slab's 3 methods with dispersion span 0.13 eV, or 22% of r²SCAN+rVV10's value.", "zero_point_term_to_add_eV": {"r²SCAN+rVV10": -0.03}}, {"quantity": "adsorption energy", "definition": "The energy of the path's start less that of the reactants apart. It's negative where the gas binds, before it reacts. Only places near the reacting sites were searched.", "eV": {"r²SCAN+rVV10": -0.34, "HSE06-D3(BJ)": -0.42, "rev-vdW-DF2": -0.27, "RPBE": 0.09}, "agreement": "The slab's 3 methods with dispersion agree on the sign, and span 0.15 eV, or 44% of r²SCAN+rVV10's value. RPBE, without dispersion, has the opposite sign to r²SCAN+rVV10.", "zero_point_term_to_add_eV": {"r²SCAN+rVV10": 0.03}}, {"quantity": "reaction energy", "definition": "The energy of the path's end less that of the reactants apart. It's negative where the step releases energy. The product is the minimum in which this path ends, and may not be the lowest.", "eV": {"r²SCAN+rVV10": -1.53, "HSE06-D3(BJ)": -1.6, "rev-vdW-DF2": -1.16, "RPBE": -0.8}, "agreement": "The slab's 3 methods with dispersion agree on the sign, and span 0.44 eV, or 29% of r²SCAN+rVV10's value. RPBE, without dispersion, has the same sign as r²SCAN+rVV10.", "zero_point_term_to_add_eV": {"r²SCAN+rVV10": 0.04}}], "rate_constants": {"about": "log₁₀ of rates in s⁻¹ over one saddle at one site, by harmonic transition-state theory. Each takes its method's energies, and r²SCAN+rVV10's quantum vibrations of the atoms that the zero-point terms cover, with those under 50 cm⁻¹ raised to that. The spread is that of the methods with dispersion. It isn't the whole error, since tunnelling, other paths, anharmonic motion and the other atoms' entropy are left out. None is given where a barrier is too low for the theory, or from a molecule that the method binds by under 3kT. They haven't been checked against measurements, and aren't rates of growth or etching.", "tables": [{"of": "From the gas over the saddle. It's for a free site and an ideal gas at 1 Torr, and holds while adsorbed molecules mostly desorb again. None is given where they would mostly fill the site.", "rates": [{"celsius": 400, "log10_per_second": {"r²SCAN+rVV10": 0.9, "HSE06-D3(BJ)": 0.9, "rev-vdW-DF2": -0.6, "RPBE": -3.5}, "spread_in_decades": 1.5}, {"celsius": 600, "log10_per_second": {"r²SCAN+rVV10": 1.4, "HSE06-D3(BJ)": 1.5, "rev-vdW-DF2": 0.3, "RPBE": -1.9}, "spread_in_decades": 1.2}, {"celsius": 800, "log10_per_second": {"r²SCAN+rVV10": 1.9, "HSE06-D3(BJ)": 1.9, "rev-vdW-DF2": 0.9, "RPBE": -0.9}, "spread_in_decades": 1.0}, {"celsius": 1000, "log10_per_second": {"r²SCAN+rVV10": 2.2, "HSE06-D3(BJ)": 2.2, "rev-vdW-DF2": 1.4, "RPBE": -0.1}, "spread_in_decades": 0.8}]}, {"of": "From the path's start over the saddle. The molecule can desorb instead, so this doesn't rank gases by how readily they react.", "rates": [{"celsius": 400, "log10_per_second": {"r²SCAN+rVV10": 7.6, "HSE06-D3(BJ)": 7.1, "rev-vdW-DF2": 6.6, "RPBE": null}, "spread_in_decades": 1.0}, {"celsius": 600, "log10_per_second": {"r²SCAN+rVV10": 8.6, "HSE06-D3(BJ)": 8.1, "rev-vdW-DF2": 7.8, "RPBE": null}, "spread_in_decades": 0.8}, {"celsius": 800, "log10_per_second": {"r²SCAN+rVV10": 9.2, "HSE06-D3(BJ)": 8.8, "rev-vdW-DF2": null, "RPBE": null}}, {"celsius": 1000, "log10_per_second": {"r²SCAN+rVV10": null, "HSE06-D3(BJ)": 9.3, "rev-vdW-DF2": null, "RPBE": null}}]}, {"of": "Backwards from the path's end over the saddle.", "rates": [{"celsius": 400, "log10_per_second": {"r²SCAN+rVV10": -0.3, "HSE06-D3(BJ)": -0.8, "rev-vdW-DF2": 0.9, "RPBE": 0.8}, "spread_in_decades": 1.7}, {"celsius": 600, "log10_per_second": {"r²SCAN+rVV10": 2.7, "HSE06-D3(BJ)": 2.3, "rev-vdW-DF2": 3.7, "RPBE": 3.5}, "spread_in_decades": 1.4}, {"celsius": 800, "log10_per_second": {"r²SCAN+rVV10": 4.6, "HSE06-D3(BJ)": 4.3, "rev-vdW-DF2": 5.4, "RPBE": 5.3}, "spread_in_decades": 1.1}, {"celsius": 1000, "log10_per_second": {"r²SCAN+rVV10": 5.9, "HSE06-D3(BJ)": 5.7, "rev-vdW-DF2": 6.6, "RPBE": 6.5}, "spread_in_decades": 0.9}]}]}, "notes": ["Some of this surface's bare mixed dimers have Si up, as a row's tilts were started alternating. ", "HSE06-D3(BJ)'s values are less sure, since the program warned of the surface before the step, the path's start, the saddle and the path's end (dispersion reference change)."], "states": {"about": "All of these are r²SCAN+rVV10's, unless a key names another method. An atom's number is its place in the cell, and a bonded neighbour is any atom within about 1.3 times the sum of the covalent radii, which at a saddle can be a mere contact. Energies count from the surface before the step, with any arriving gas far away. An imaginary wavenumber is from DFT's curvature along a direction that the optimiser's model gave, so its size is a lower limit. Stiff vibrations are the harmonic ones above 1300 cm⁻¹, of the atoms around the reacting bonds alone. Bader's charges are left out where their basins were doubtful, and on a slab with covalent bonds between like atoms, where their signs can mislead. Löwdin's are on another scale, and are too positive by the electrons that their orbitals miss, as their mean shows. A slab's gap and edges are those of the whole thin slab at its k-points, surface states and underside included, so they aren't the material's own. Those points omit Γ, so they can overstate even the slab's gap, and serve only to compare states. Where a molecule has no bound empty level, its LUMO is a state of its box. The dipole is the whole cell's, and is positive where its positive end is on top.", "in_order": [{"state": "the surface before the step", "is": "a minimum", "bonded_neighbours_Å": {"Ge11": "Si27 2.46, Ge23 2.50, Ge12 2.51", "Ge12": "Ge24 2.40, Ge28 2.41, Ge11 2.51"}, "loewdin_charges_e": {"Ge11": -0.11, "Ge12": 0.21, "mean of all atoms": 0.03}, "gap_eV": {"r²SCAN+rVV10": 0.77, "HSE06-D3(BJ)": 1.16}, "band_edges_from_the_vacuum_eV": {"r²SCAN+rVV10": {"highest_filled": -5.24, "lowest_empty": -4.47}, "HSE06-D3(BJ)": {"highest_filled": -5.38, "lowest_empty": -4.22}}, "dipole_e_Å": -0.21}, {"state": "the arriving gas", "is": "a molecule of SiH₄", "lengths_Å": {"Si145–H146": 1.48}, "stiff_vibrations_per_cm": [2237, 2242, 2243, 2244], "bonded_neighbours_Å": {"Si145": "H148 1.48, H147 1.48, H146 1.48, H149 1.48", "H146": "Si145 1.48"}, "loewdin_charges_e": {"Si145": 0.56, "H146": -0.08, "mean of all atoms": 0.05}, "homo_lumo_gap_eV": {"r²SCAN+rVV10": 8.81, "HSE06-D3(BJ)": 9.0}}, {"state": "the path's start", "is": "a minimum", "energy_eV": -0.34, "lengths_Å": {"Si145–Ge11": 3.86, "H146–Ge12": 1.99, "Si145–H146": 1.53}, "stiff_vibrations_per_cm": [1927, 2239, 2266, 2277], "bonded_neighbours_Å": {"Ge11": "Si27 2.46, Ge23 2.50, Ge12 2.54", "Ge12": "Ge24 2.42, Ge28 2.42, Ge11 2.54", "Si145": "H148 1.48, H149 1.48, H147 1.48, H146 1.53", "H146": "Si145 1.53"}, "loewdin_charges_e": {"Ge11": -0.14, "Ge12": 0.2, "Si145": 0.62, "H146": -0.09, "mean of all atoms": 0.04}, "gap_eV": {"r²SCAN+rVV10": 0.77, "HSE06-D3(BJ)": 1.15}, "dipole_e_Å": 0.09}, {"state": "the saddle", "is": "a saddle", "energy_eV": 0.25, "lengths_Å": {"Si145–Ge11": 2.73, "H146–Ge12": 1.66, "Si145–H146": 1.78}, "angles_deg": {"H146–Si145–Ge11": 82, "Si145–H146–Ge12": 119}, "imaginary_wavenumber_per_cm": 332, "stiff_vibrations_per_cm": [1635, 2145, 2176, 2241], "bonded_neighbours_Å": {"Ge11": "Si27 2.41, Si145 2.73, Ge23 2.46, Ge12 2.52", "Ge12": "H146 1.66, Ge28 2.42, Ge24 2.43, Ge11 2.52, Si145 2.96", "Si145": "H149 1.48, H148 1.49, H147 1.49, H146 1.78, Ge11 2.73, Ge12 2.96", "H146": "Ge12 1.66, Si145 1.78"}, "loewdin_charges_e": {"Ge11": -0.17, "Ge12": 0.14, "Si145": 0.6, "H146": -0.04, "mean of all atoms": 0.04}, "gap_eV": {"r²SCAN+rVV10": 0.78, "HSE06-D3(BJ)": 1.17}, "dipole_e_Å": -0.09}, {"state": "the path's end", "is": "a minimum", "energy_eV": -1.53, "lengths_Å": {"Si145–Ge11": 2.37, "H146–Ge12": 1.54, "Si145–H146": 4.19}, "stiff_vibrations_per_cm": [2057, 2193, 2213, 2222], "bonded_neighbours_Å": {"Ge11": "Si145 2.37, Si27 2.39, Ge23 2.44, Ge12 2.48", "Ge12": "H146 1.54, Ge24 2.42, Ge28 2.42, Ge11 2.48", "Si145": "H149 1.48, H147 1.48, H148 1.49, Ge11 2.37", "H146": "Ge12 1.54"}, "loewdin_charges_e": {"Ge11": -0.04, "Ge12": 0.1, "Si145": 0.45, "H146": -0.01, "mean of all atoms": 0.03}, "gap_eV": {"r²SCAN+rVV10": 0.78, "HSE06-D3(BJ)": 1.17}, "dipole_e_Å": -0.14}]}, "structures": {"about": "Positions in Å of the reacting groups and the atoms that hold them, with the vacuum along +z. The slab is periodic in its plane, so two bonded atoms may be printed a cell apart. The minima and saddles are r²SCAN+rVV10's.", "the path's start": "Ge11 8.24 7.83 15.78; Ge12 10.65 7.72 15.02; Ge23 7.78 5.95 14.19; Ge24 11.49 5.62 14.15; Si27 7.84 9.55 14.07; Ge28 11.47 9.75 13.99; Si145 11.27 7.89 18.16; H146 11.71 7.91 16.70; H147 12.53 7.99 18.94; H148 10.39 9.05 18.37; H149 10.58 6.61 18.39", "the saddle": "Ge11 8.32 7.81 15.59; Ge12 10.79 7.72 15.09; Ge23 7.79 5.88 14.17; Ge24 11.48 5.60 14.14; Si27 7.83 9.59 14.04; Ge28 11.47 9.77 14.00; Si145 9.82 8.14 17.86; H146 11.15 7.86 16.70; H147 11.04 8.56 18.61; H148 8.86 9.25 18.13; H149 9.44 6.80 18.34", "the path's end": "Ge11 8.46 7.80 15.39; Ge12 10.95 7.74 15.34; Ge23 7.79 5.83 14.13; Ge24 11.46 5.69 14.16; Si27 7.84 9.64 14.00; Ge28 11.46 9.72 14.03; Si145 7.34 7.91 17.48; H146 11.48 7.82 16.78; H147 7.75 9.15 18.20; H148 5.88 7.95 17.24; H149 7.68 6.73 18.30"}, "run_times": ["relaxations with the learned potential PET-MAD and D3(BJ) (144 atoms): 55 s on 8 vCPUs (Intel Xeon).", "r²SCAN+rVV10 relaxation in our DFT code, with the learned potential PET-MAD choosing the steps, 6 runs (144 to 149 atoms): 92 to 178 s each on 16 vCPUs (AMD EPYC).", "r²SCAN+rVV10 single point in our DFT code, with a search for lower electronic states, 9 runs (144 to 149 atoms): 243 to 476 s each on 16 vCPUs (AMD EPYC, Intel Xeon).", "search for the step's paths with the learned potential PET-MAD and D3(BJ), 2 runs (149 to 163 atoms): 1,508 to 6,705 s each on 16 vCPUs (AMD EPYC).", "r²SCAN+rVV10 relaxation of a molecule in our DFT code, with the learned potential PET-MAD choosing the steps (5 atoms): 19 s on 8 vCPUs (AMD EPYC).", "r²SCAN+rVV10 single point of a molecule in our DFT code, with a search for lower electronic states (5 atoms): 20 s on 8 vCPUs (AMD EPYC).", "r²SCAN+rVV10 search for saddles and their ends in our DFT code, with the learned potential PET-MAD choosing the steps (149 atoms): 1,576 s on 16 vCPUs (AMD EPYC).", "rev-vdW-DF2 single point of a molecule in our DFT code, with a search for lower electronic states (5 atoms): 10 s on 8 vCPUs (AMD EPYC).", "RPBE single point of a molecule in our DFT code, with a search for lower electronic states (5 atoms): 6 s on 8 vCPUs (AMD EPYC).", "HSE06-D3(BJ) single point of a molecule in our DFT code, with a search for lower electronic states (5 atoms): 15 s on 8 vCPUs (AMD EPYC).", "rev-vdW-DF2 single point in our DFT code, with a search for lower electronic states (144 atoms): 165 s on 16 vCPUs (AMD EPYC).", "RPBE single point in our DFT code, with a search for lower electronic states (144 atoms): 131 s on 16 vCPUs (Intel Xeon).", "HSE06-D3(BJ) single point in our DFT code, with a search for lower electronic states (144 atoms): 28 s on one H200.", "rev-vdW-DF2 single points on 3 structures in our DFT code, with a search for lower electronic states (149 atoms): 454 s on 16 vCPUs (AMD EPYC).", "RPBE single points on 3 structures in our DFT code, with a search for lower electronic states (149 atoms): 404 s on 16 vCPUs (AMD EPYC).", "HSE06-D3(BJ) single points on 3 structures in our DFT code, with a search for lower electronic states (149 atoms): 86 s on one H200.", "r²SCAN+rVV10 force constants by finite differences in our DFT code, 4 runs (144 to 149 atoms): 728 to 1,649 s each on 16 vCPUs (AMD EPYC).", "r²SCAN+rVV10 force constants by finite differences in our DFT code (5 atoms): 48 s on 8 vCPUs (AMD EPYC)."]}